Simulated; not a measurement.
{"formula": "ScCoNi", "space_group": "Imma", "property": "magnetic ground state among collinear orders", "method": {"name": "r²SCAN", "program": "dft", "known_error": "On metals of V to Ni other than oxides and halides in our tests, it told rightly whether a magnet has a net moment or is an antiferromagnet in 82 of 96, made strong magnets' net moments 14% too large on average, and gave moments to 13 of 22 that have no magnetic order. Its competing phases and elements may have used any of our builds. Put on one zero, their energies agreed within 0.13 meV per atom in nine of ten, but about one magnetic run in fifty ended in another state."}, "notes": ["The moments are spins alone, and a site's is that within a sphere whose radius is about 0.4 of its atom's shortest bond.", "Moments that are too large can reverse the polarisation's sign, as they do in iron.", "r²SCAN puts the magnetic metals Cr, Fe and Co too low in energy beside many of their compounds, so one that has been made can seem unstable, most of all where that element is among its competing phases.", "In our tests r²SCAN made most magnetic metals' net moments too large, a few by over half. A weak moment can be several times too large, and even a large one may not be real."], "caution": "Some of these results are doubtful; see the notes after them.", "structure": {"cell": {"a": 4.716, "b": 4.872, "c": 7.058}, "sites": [["Sc", "4e", 0, 0.25, 0.6223], ["Co", "4c", 0.25, 0.25, 0.25], ["Ni", "4a", 0, 0, 0]], "relaxed_in": "r²SCAN", "starting_structure": "a calculated one from the Alexandria database"}, "values": {"magnetic_order": "ferromagnetic", "kind_of_order_is_decided_in_this_method": true, "net_moment_μB_per_formula_unit": 1.08, "magnetisation_T": 0.31, "site_moments_μB": {"Sc": -0.26, "Co": 1.43, "Ni": 0.24}, "spin_polarisation_at_fermi_level_percent": -44, "list_of_orders": [{"order": "parallel spins", "energy_meV_per_magnetic_atom": 0}, {"order": "spins opposed in none of the Co–Co pairs at 2.36 Å, half at 4.29 Å and all at 7.06 Å", "energy_meV_per_magnetic_atom": 15.4}, {"order": "spins opposed in none of the Co–Co pairs at 2.36 Å, half at 4.29 Å and none at 7.06 Å", "energy_meV_per_magnetic_atom": 19.1}, {"order": "spins opposed in none of the Co–Co pairs at 2.36 Å, all at 4.29 Å and none at 7.06 Å", "energy_meV_per_magnetic_atom": 35}, {"order": "spins opposed in all of the Co–Co pairs at 2.36 Å, none at 4.29 Å and none at 7.06 Å (1.0 μB on Co)", "energy_meV_per_magnetic_atom": 206}]}, "ground_state": {"method": "r²SCAN", "program": "dft", "energy_above_hull_meV_per_atom": 35}, "notes_on_the_results": {"notes": ["By their coarse meshes of k-points, the list's energies can be several meV off.", "The polarisation is averaged over about 0.1 eV, and is negative since it favours the minority spin.", "The opposed moments on Sc are too small to count in the order's name, and over 0.5 μB they would make it ferrimagnetic.", "This is the lowest state found from 11 collinear starts. The list's distances and energies, per Co, are from rougher runs with fewer k-points, on the structure relaxed from parallel spins. With the two compared states relaxed and with the full k-points, the best other state lies 15.0 meV per Co higher. The list leaves out further states, from +137 up."]}}